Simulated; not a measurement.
{"formula": "Ca3Ag8Bi", "space_group": "R3m", "property": "orbital make-up of the electronic states", "method": {"name": "r²SCAN, with Löwdin's projections of the states", "program": "our DFT code", "known_error": "In our tests on 61 crystals, our DFT code and VASP agreed within 0.05 eV on a centre and 1 point on a share nine times in ten, but another choice of orbitals often changes a share by 10 to 60% of itself, and typically moves a centre by 0.1 eV, or by 0.3 for an early metal's d and 0.7 for a metal's p."}, "notes": ["Our DFT code projects the states on free atoms' orbitals, made orthogonal by Löwdin's method, and our own script averages over energy, so counts and shares are approximate.", "A shell's centre is the mean energy of the middle 80% of its filled states, over all its element's atoms, and its marks are the means around their 10% and 90% points. Its count includes its share of the bonds, so a formally empty shell has one too.", "Energies are from the Fermi level, and states are counted down to −12 eV, or −17 for Bi 6s and Bi 6p. A shell may have gaps between its marks, so its centre is a mean and needn't be a level. Weight in a distant band can pull a mark far out, and the centre too.", "Densities of states are of both spins, and are converged to about 5%, except beside narrow peaks and in dips. Those at the Fermi level are averaged over about 0.1 eV, so beside a steep edge they take in its tail.", "The empty d shell of Ca is projected on for the shares, and not for the counts.", "The d shell of Ca is wide enough to take in part of the neighbours' states, so its weight at the Fermi level can be too high.", "These states are calculated without spin–orbit coupling, which would split Bi 6p."], "caution": "Some of these results are doubtful; see the notes after them.", "values": {"filled_shells": {"Ag 4d": {"electrons_per_atom": 9.9, "centre_eV": -4.99, "lower_mark_eV": -6.0, "upper_mark_eV": -3.9}, "Bi 6s": {"electrons_per_atom": 1.9, "centre_eV": -10.96, "lower_mark_eV": -11.4, "upper_mark_eV": -5.8}, "Bi 6p": {"electrons_per_atom": 4.2, "centre_eV": -2.59, "lower_mark_eV": -5.6, "upper_mark_eV": -0.7}}, "states_at_the_fermi_level_per_eV_per_atom": 0.45, "mean_states_per_eV_per_atom_in_ranges_from_the_fermi_level": {"−1.5 to 0 eV": 0.31, "−0.3 to 0 eV": 0.34, "0 to 0.3 eV": 0.33, "0 to 1.5 eV": 0.44}, "shares_at_the_fermi_level_percent": {"Ca 3d": 23, "Bi 6p": 10, "Ag 4d": 8, "Bi 6s": 1, "the rest": 58}, "states_at_the_fermi_level_per_eV_per_atom_of_its_element": {"Ca 3d": 0.42, "Ag 4d": 0.051, "Bi 6s": 0.04, "Bi 6p": 0.53}}, "structure": {"cell": {"a": 5.655, "c": 28.267}, "sites": [["Ca", "3a", 0, 0, 0], ["Ca", "3a", 0, 0, 0.1287], ["Ca", "3a", 0, 0, 0.5135], ["Ag", "3a", 0, 0, 0.3193], ["Ag", "3a", 0, 0, 0.8184], ["Ag", "9b", 0.1652, 0.8348, 0.4039], ["Ag", "9b", 0.1684, 0.8316, 0.8996], ["Bi", "3a", 0, 0, 0.6335]], "relaxed_in": "r²SCAN", "starting_structure": "a calculated one from the Alexandria database"}, "ground_state": {"method": "r²SCAN", "program": "our DFT code", "energy_above_hull_meV_per_atom": 88, "magnetic_order": "none"}, "notes_on_the_results": {"notes": ["Within 1.5 eV of the Fermi level the density of states, per eV and atom and averaged over about 0.1 eV, is highest (0.59) at the upper end of that range. Within 1.5 eV of the Fermi level it is lowest (0.22) at +0.25 eV.", "The rest of the states lies in shells that aren't named, such as most elements' outer s, or in no orbital, as between the atoms. At the Fermi level it is so large that the named shells are a poor description. Most metals' empty p shells aren't projected on, so their neighbours' counts and shares take in part of that weight."]}, "run_times": {"this_property": ["Our DFT code, r²SCAN single point with density of states, 2 runs (12 atoms, 8×8×8 k-mesh, 14×14×14 k-mesh for the density of states): 2.1 to 2.2 min each on 16 vCPUs (Intel Xeon).", "Of these, the runs added for the analysis of the shells (methods run: r²SCAN) used 33 vCPU-minutes.", "Of these, the runs added for the analysis of the Fermi level (methods run: r²SCAN) used 35 vCPU-minutes.", "A calculation may also rest on runs that weren't added for it."]}}